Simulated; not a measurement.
{"fragment": "CH3C(CH3)NC(CH3)N", "formula": "C5H9N2", "face": "NiAl(110)", "about": "Part of a network of reactions for the thermal atomic layer deposition of NiAl on itself. The slab was cut from the crystal at rev-vdW-DF2's lattice (a = 2.881 Å), and is 6.2 Å thick, with its lowest 50% of atoms held and Al and Ni outermost. In rev-vdW-DF2 it had the lowest surface energy of 8 endings of 5 low-index faces that aren't polar, each in its smallest cell, at chemical potentials midway between those of the film's equilibria with its two neighbouring solids. In rev-vdW-DF2's tests of this slab with Cl, CO and an adatom, a finer k-mesh than the energies' moved an energy of adsorption by up to 0.02 eV (1.2%), a wider cell (where the site was the same) by 0.01 eV (1.1%), and more held layers by 0.04 eV (2.9%), where the percentages are of those energies' mean size.", "method": "Plane-wave PAW DFT. rev-vdW-DF2 made the structures and vibrations, from starts that learned potentials proposed, and r²SCAN+rVV10, optB88-vdW and RPBE are single points on those structures. optB88-vdW is close kin to rev-vdW-DF2, so their agreement shows little, and RPBE has no dispersion, so it binds large fragments too weakly. A star marks what is adsorbed. Each fragment is alone in its cell on a clean face, where a film that grows is crowded and rough. Energies are electronic, with no zero-point energy unless they say so. The slab is Al32Ni32, with its lowest 32 atoms held, in a cell of 0.94 nm² by 25 Å, with a dipole correction. Its k-mesh is 2×2 shifted for structures and 3×3 for energies, which are extrapolated from a Gaussian smearing of 0.2 eV. Each energy had a search for lower electronic states. rev-vdW-DF2's also tested for a magnet, and the other methods have spin only where it found one. Free molecules and solids were relaxed in rev-vdW-DF2 too, in cells and meshes of their own, and each method has one cutoff for them and the slab. Atoms count as bonded within 1.22 times the sum of their covalent radii plus 0.1 Å, and hollows of different stacking aren't told apart. Wavenumbers are with the slab held still, so by the reduced mass the stretch of a bond to one of its atoms is too low, by up to about half where that atom is much the lighter.", "search": "The learned potential PET-MAD relaxed 112 starts, which were made by docking it at random sites. It then tried 96 changes to the lowest. Another learned potential relaxed 144 more starts. DFT relaxed 4 of the proposed structures.", "known_errors": ["Against 9 binding energies of H, O and small molecules on Ru, Rh and Ir, derived from measurements, the mean absolute error was 0.33 eV (29% of the mean size) in rev-vdW-DF2, 0.49 (43%) in r²SCAN+rVV10, 0.33 (29%) in optB88-vdW and 0.29 (25%) in RPBE. In rev-vdW-DF2, all of them were too strong. RPBE's error is mostly that of NH₃ and two alkanes, which it binds too weakly or not at all. In rev-vdW-DF2, 7 differences between them of over 0.2 eV (0.61 on average) were 25% off, and 100% had the right sign. So rev-vdW-DF2 missed our pass mark (0.2 eV and 25%, with differences under 50% off and 85% right in sign). Trends between faces are barely tested. No measured case had a halogen, a precursor or a large ligand, or was on Mo or a compound.", "A random 75 early fragments were searched again, about three times as hard and from another seed. In rev-vdW-DF2 that found a state over 0.1 eV lower (3% of a mean formation energy) in 6 of them, by at most 0.8 eV. The larger ones among them had had about 50 to 65 starts on PET-MAD, where later ones have 112."], "first_starts_that_became_something_else_on_PET-MAD": {"CH3C(CH3)N* + CH3CN*": 1}, "formation_energy_eV": {"reaction": "5 CH4(g) + 2 NH3(g) → CH3C(CH3)NC(CH3)N* + 8.5 H2(g)", "rev-vdW-DF2": 4.41, "r²SCAN+rVV10": 4.96, "optB88-vdW": 4.27, "RPBE": 6.76, "range": "2.49 eV, 49% of their mean size (0.69 eV without RPBE)", "signs": "agree"}, "in_rev-vdW-DF2": {"bonded": "N to 1 Al; C to 1 Ni; N to 1 Al and 2 Ni", "bonds_to_the_slab_Å": {"N10–Al(s)": [2.07], "C11–Ni(s)": [2.1], "N16–Al(s)": [1.88], "N16–Ni(s)": [1.95, 2.01]}, "own_bonds_Å": {"C1–C5": 1.49, "C5–C6": 1.5, "C5–N10": 1.31, "N10–C11": 1.43, "C11–C12": 1.51, "C11–N16": 1.36}, "bader_charge_e": -1.24, "bader_charges_e": {"C1": 0.0, "C5": 0.6, "C6": 0.01, "N10": -1.35, "C11": 0.7, "C12": 0.03, "N16": -1.43}, "work_function_eV": {"clean": 4.89, "with_it": 3.42}, "d_band_centre_of_the_bonded_atoms_when_clean_eV": -1.53, "largest_move_of_a_slab_atom_Å": 0.2, "poses_and_their_eV_above_it_on_the_structures_mesh": [["N to 1 Al; C to 1 Ni; N to 1 Al and 2 Ni", 0.0], ["C to 1 Ni (×2); N to 1 Al and 1 Ni; N to 2 Al and 1 Ni", 0.11]], "structure_Å": "C1 0.00 0.00 3.14; H2 -0.22 1.07 2.96; H3 -0.32 -0.22 4.18; H4 -0.59 -0.60 2.45; C5 1.47 -0.26 3.03; C6 2.33 0.45 4.03; H7 3.13 1.00 3.52; H8 2.80 -0.22 4.76; H9 1.72 1.17 4.59; N10 1.90 -1.01 2.05; C11 3.21 -1.53 1.84; C12 4.25 -1.55 2.94; H13 4.61 -0.55 3.23; H14 5.12 -2.13 2.59; H15 3.85 -2.06 3.83; N16 3.24 -2.54 0.93; Al(s) 1.08 -1.02 0.14; Ni(s) 3.78 -0.88 -0.07; Al(s) 4.61 -3.46 0.02; Ni(s) 1.87 -3.43 -0.13"}, "run_times": ["a search for a fragment's poses with the learned potential PET-MAD (80 atoms): 594 s on 16 vCPUs (AMD EPYC).", "relaxations with a learned potential, and not DFT (80 atoms): 28 s on one shared H100.", "rev-vdW-DF2 relaxation of a slab, 5 runs (64 to 80 atoms): 23 to 218 s each on 16 vCPUs (AMD EPYC, Intel Xeon).", "rev-vdW-DF2 single point on a slab, with a search for lower electronic states, 3 runs (64 to 80 atoms): 12 to 194 s each on 16 vCPUs (AMD EPYC).", "r²SCAN+rVV10 single point on a slab, with a search for lower electronic states, 2 runs (64 to 80 atoms): 68 to 146 s each on 16 vCPUs (AMD EPYC, Intel Xeon).", "optB88-vdW single point on a slab, with a search for lower electronic states, 2 runs (64 to 80 atoms): 25 to 34 s each on 16 vCPUs (AMD EPYC).", "RPBE single point on a slab, with a search for lower electronic states, 2 runs (64 to 80 atoms): 17 to 22 s each on 16 vCPUs (AMD EPYC).", "rev-vdW-DF2 force constants of an adsorbate by finite differences in the DFT code, 3 runs (80 atoms): 331 to 799 s each on 16 vCPUs (AMD EPYC, Intel Xeon)."]}